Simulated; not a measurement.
{"formula": "Cr2AlB2", "space_group": "Cmmm", "property": "vacancy", "of": {"defect": "Cr vacancy", "charge": 0}, "method": {"name": "r²SCAN supercell, relaxed in a fixed cell", "program": "dft", "known_error": "In 25 pure metals the vacancy's energy was 0.3 eV from the measured one on average and up to 1.1 eV off; no alloy or metallic compound was checked, and of magnetic compounds only two oxides, whose O vacancies were 0.3 and 0.9 eV too high."}, "notes": ["The remaining notes are on the crystal's structure and ground state.", "r²SCAN can give a metal moments that are too large, or that the real one lacks, and can choose the wrong order."], "structure": {"cell": {"a": 2.917, "b": 10.998, "c": 2.928}, "sites": [["Cr", "4i", 0, 0.1478, 0], ["Al", "2c", 0.5, 0, 0.5], ["B", "4j", 0, 0.2945, 0.5]], "relaxed_in": "r²SCAN", "starting_structure": "a calculated one from the Materials Project"}, "values": {"formation_energy_with_its_atom_put_in_its_element_eV": null, "element_as": null, "change_of_net_moment_muB": null}, "ground_state": {"method": "r²SCAN", "program": "dft", "energy_above_hull_meV_per_atom": 0, "magnetic_order": "antiferromagnetic"}, "notes_on_the_results": {"notes": ["Its energy isn't settled. The crystal itself has a lower form, into which the defect lets it relax. With the atom put back, the supercell of 90 atoms relaxes to 4 meV per atom under the crystal, or 0.39 eV in all. There Al has moved furthest, by 0.02 Å, and to within 0.1 Å the space group is Cmmm. In a metal, so small a gain may come from the sampling of k-points. It changes the moments of atoms over 5.1 Å away by up to 0.5 μB, so the supercell has left the crystal's magnetic state. In a supercell of 90 atoms that repeats every 9.3 Å, the calculation gave 2.00 eV for the vacancy, against antiferromagnetic bcc Cr (space group Im-3m). The vacancy is set against the supercell relaxed without it, which lies 0.39 eV under the undistorted crystal. The cell's net moment changed by 14.82 μB. A lone vacancy's energy in this crystal may be very different, so nothing here counts as a value. A learned potential (PET-OMat) gave DFT its first guess."]}, "run_times": {"this_property": ["The learned potential PET-OMat, relaxations of a supercell with a vacancy (89 atoms, 1 defect position): 43 s on 16 vCPUs (AMD EPYC).", "r²SCAN relaxation in a fixed cell, 2 runs (3×3×3 k-mesh, spin-polarised): 4.0 min (90 atoms, 4 steps) and 7.3 min (89 atoms, 5 steps) on 16 vCPUs (AMD EPYC).", "r²SCAN single point, 5 runs (spin-polarised): from 16 s (10 atoms, 243 k-points) to 15 min (90 atoms, 180 k-points) on 16 vCPUs (AMD EPYC), summing to 33 min.", "Together these used 12 vCPU-hours.", "Its runs, timed or not, include those on the perfect crystal, but not any shared ones behind its element's energy."]}}